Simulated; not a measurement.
{"formula": "Sr2SnS4", "space_group": "Ama2", "property": "relaxed structure and formation energy", "method": {"name": "r²SCAN+rVV10", "program": "dft", "known_error": "On compounds with a large volume per atom in our tests, it missed measured formation enthalpies by 0.06 eV per atom and volumes by 1.7% on average. Its competing phases and elements may have used any of our builds. Put on one zero, their energies agreed within 0.13 meV per atom in nine of ten, but about one magnetic run in fifty ended in another state."}, "notes": ["A learned potential took the relaxation's first steps, and DFT finished it. No distortion of lower symmetry was looked for, except any that an order of spins or orbitals brings, so the crystal may be unstable against one.", "The values with spin–orbit coupling rest on a further run, with no atom moved. All the others leave it out.", "The hull is built from a list of measured and predicted phases of these elements, in the same method. Most of those were relaxed by a learned potential and then loosely by DFT, which in a few left the potential's cell as it was.", "A label such as Sr1 counts that element's sites, in the structure's order.", "The formation energy is relative to fcc Sr (ferromagnetic in r²SCAN+rVV10, unlike the real metal; the moments lower that metal by about 8 meV per Sr atom), grey Sn and orthorhombic S₈.", "The gap in r²SCAN+rVV10 is typically 20 to 30% too narrow, by our tests."], "structure": {"cell": {"a": 9.981, "b": 10.312, "c": 7.269}, "sites": [["Sr", "4a", 0, 0, 0], ["Sr", "4b", 0.25, 0.1912, 0.4607], ["Sn", "4b", 0.25, 0.2773, 0.9725], ["S", "4b", 0.25, 0.0701, 0.8145], ["S", "4b", 0.25, 0.4396, 0.7378], ["S", "8c", 0.0546, 0.2742, 0.1646]], "relaxed_in": "r²SCAN+rVV10", "before_relaxation": {"source": "a measured one from the Crystallography Open Database", "space_group": "Ama2", "cell": {"a": 9.977, "b": 10.311, "c": 7.243}, "sites": [["Sr", "4a", 0, 0, 0], ["Sr", "4b", 0.25, 0.1892, 0.4611], ["Sn", "4b", 0.25, 0.2765, 0.973], ["S", "4b", 0.25, 0.0707, 0.8154], ["S", "4b", 0.25, 0.4378, 0.7395], ["S", "8c", 0.0562, 0.2735, 0.1646]]}}, "values": {"formation_energy_eV_per_atom": -1.648, "energy_above_hull_meV_per_atom": 20, "cohesive_energy_eV_per_atom": 4.46, "band_gap_eV": 3.03, "gap_is_direct": true, "least_direct_gap_eV": 3.03, "density_g_per_cm3": 3.75, "volume_Å3_per_atom": 26.72, "magnetic_order": "none", "formation_energy_with_spin_orbit_eV_per_atom": -1.647, "band_gap_with_spin_orbit_eV": 3.01, "least_direct_gap_with_spin_orbit_eV": 3.01, "dimensions_of_bonding": 3, "is_polar": true, "nearest_neighbours_Å": {"Sn–S": 2.39, "Sr–S": 2.86}, "neighbours": {"Sr1": "8 S at 2.93 to 3.41 Å [SrS₈ triangular dodecahedron]", "Sr2": "7 S at 2.86 to 3.40 Å [1 more S at 4.05 Å]", "Sn": "4 S (1 at 2.39, 2 at 2.40 and 1 at 2.43 Å) [SnS₄ tetrahedron, angles 105 to 115°]", "S1": "1 Sn at 2.43 Å and 3 Sr (1 at 2.86 and 2 at 2.93 Å)", "S2": "1 Sn at 2.39 Å and 4 Sr (1 at 3.06, 2 at 3.10 and 1 at 3.26 Å)", "S3": "1 Sn at 2.40 Å and 4 Sr at 3.03 to 3.41 Å"}, "shortest_distances_of_other_pairs_Å": {"Sr–Sn": 3.66}, "lowest_mixture_of_other_formulas": [{"formula": "SrSnS3", "space_group": "Pnma", "share_of_atoms": 0.714, "formation_energy_eV_per_atom": -1.339, "structure_is_from": "the Materials Project"}, {"formula": "SrS", "space_group": "Fm-3m", "share_of_atoms": 0.286, "formation_energy_eV_per_atom": -2.489, "structure_is_from": "the Materials Project"}], "energy_above_that_mixture_meV_per_atom": 20}, "measured": ["Measured at an unlisted temperature: a = 9.977 Å, b = 10.311 Å and c = 7.243 Å (Pocha et al., Zeitschrift für anorganische und allgemeine Chemie 629, 1379, 2003; COD 1536641). The relaxed volume is 0.4% larger. In the measured cell, the relaxed fractional coordinates put every atom within 0.03 Å of its measured place.", "Measured on Sr2SnS4 (orthorhombic): density 3.66 g/cm³ (alternative orthorhombic cell, X-ray density).", "Measured on Sr2SnS4 (orthorhombic): density 3.76 g/cm³ (X-ray density).", "Measured: volume 26.61 Å³/atom (diffraction)."], "notes_on_the_results": {"notes": ["Through its 8 S, Sr1 shares faces with 2 Sr, edges with 6 Sr and 2 Sn, and corners with 4 Sr and 4 Sn. Through its 7 S, Sr2 shares faces with 2 Sr, edges with 4 Sr and 2 Sn, and corners with 6 Sr and 3 Sn. Through its 4 S, Sn shares edges with 4 Sr, and corners with 7 Sr.", "Another structure of this formula, one built by analogy with a form of Ca₂SnS₄, in space group Pnma, lies 2 meV per atom above the crystal, which counts as a tie, and its volume is about 13% larger.", "The relaxed crystal is itself among the listed phases, one from the Materials Project, and the Materials Project or the COD lists a sample in its space group.", "No moments survive from a start with parallel spins.", "The band gap is direct, at Γ. The valence bands are as high at a point near k = (0.25, 0, 0), to within 0.01 eV. Here k is in the reciprocal axes of the conventional cell."]}, "run_times": {"relaxation_and_ground_state": ["r²SCAN+rVV10 single point, 3 runs (14 atoms): from 18 s (32 k-points, spin-polarised) to 28 s (18 k-points) on 4 vCPUs, summing to 71 s.", "r²SCAN+rVV10 relaxation (14 atoms, 32 k-points, 5 steps): 11 s on 16 vCPUs (AMD EPYC).", "r²SCAN+rVV10 single point with band energies (14 atoms, 32 k-points, bands at 55 k-points): 14 s on 16 vCPUs (AMD EPYC).", "r²SCAN+rVV10 single point with band energies (14 atoms, 32 k-points, bands at 15 k-points): 18 s on 4 vCPUs (AMD EPYC).", "r²SCAN+rVV10+SOC single point with band energies (14 atoms, 18 k-points, bands at 10 k-points): 21 s on 16 vCPUs (AMD EPYC).", "Together these used 18 vCPU-minutes."]}}